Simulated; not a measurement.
{"material": "amorphous SiO₂/largely crystalline HfO₂ with an oxide layer of 50% Ba and 50% La, at 3.6×10¹⁴ cations/cm²", "family": "thinner and thicker dipole layers between amorphous silica and largely crystalline hafnia", "design": {"dopant": "La", "codopant": "Ba", "share": 50, "cations": 4}, "added_cations_1e14_per_cm2": {"Ba": 1.81, "La": 1.81}, "method": "Learned potentials made this structure. NEP89 quenched the two films, and PET-MAD relaxed them, and then, with every mass set to 25 u, melted the middle of the stack at 5000 K, held it at 3200 K for 4.5 ps, cooled it to 1400 K in 9 ps and then to 100 K, and relaxed it. r²SCAN at 500 eV (PAW, Γ point, dipole correction) then relaxed it for up to 12 steps, towards 0.12 eV/Å. Atoms tagged 0 stayed where the potentials put them, and those tagged 2 moved as one body. The undoped stacks' and crystalline oxides' values were calculated beforehand in the DFT code, with the same PAW files. A threshold shift is the vacuum step of a blank, which is the same stack with a layer of HfO₂, less this stack's. The blank's layer has as many cations as this one. What HSE06 adds to the blank is taken from a blank with eight. No cell was tested for whether bonds still join the silica to the hafnia.", "check_against_measurements": "At this dose the method failed its check. With La, Al and Y, mean shifts from the blank were 0.165 V off, where predicting no shift gives 0.166, though the three came out in the measured order. From the stack with no layer, which wasn't the check's zero, they were 0.05 V off. The measured values were interpolated or scaled from other doses, and the other elements and quantities are unchecked at this one. No measured shift was compared for Ba. Measured with La alone, in other stacks: −55 mV for each 10¹⁴/cm² (Suarez-Segovia et al., IEEE Electron Device Letters), and −0.35 V from a cap of unknown dose (Sato et al., VLSI Symposium 2008).", "limits": "There is no silicon channel, gate metal or fixed charge, and the layer was put at the interface by hand. The potentials have no explicit long-range electrostatics. PET-MAD's energies favour large dipoles more than r²SCAN's do, so it probably exaggerates differences between layers. The slab's free faces can set its gap. The melt's height is fixed by an assumed volume for each oxide, which the added thickness mostly repeats.", "note": "This is one small glass. Its step scatters from glass to glass by 0.6 to 1.2 V, depending on the layer, so only the mean of many is a prediction. A state's shares are as the DFT code divides it among the atoms, and another division would give other shares.", "zero_of_the_shifts": "The blank only adds HfO₂ to HfO₂, which should shift nothing, yet its vacuum step lies 0.21 ± 0.05 V from that of the stack with no layer, for an unknown cause. So the zero of these shifts is unsure by about that much, and those from the blank were mostly more negative than the measured ones.", "threshold_shift_of_all_cells_V": {"mean": -0.642, "standard_error": 0.069, "cells": 128, "mean_from_the_stack_with_no_layer": -0.429}, "r2SCAN": {"vacuum_step_hafnia_less_silica_eV": -1.301, "slab_gap_eV": 3.766, "highest_filled_state_shares": {"Si": 0.02, "O": 0.95, "Hf": 0.01, "La": 0.02, "Ba": 0.0}, "lowest_empty_state_shares": {"Si": 0.0, "O": 0.39, "Hf": 0.61, "La": 0.0, "Ba": 0.0}, "threshold_shift_V": -0.301, "largest_force_left_eV_per_angstrom": 0.171, "dopants": {"Ba": {"effective_coordination_number": 6.3, "oxygen_bond_angstrom": 2.784, "share_of_its_oxygens_on_Si": 0.86, "share_of_its_oxygens_on_Hf": 0.29}, "La": {"effective_coordination_number": 4.24, "oxygen_bond_angstrom": 2.381, "share_of_its_oxygens_on_Si": 0.67, "share_of_its_oxygens_on_Hf": 0.44}}, "Si_O_Si_bridges": 43, "oxygens_on_one_Si": 11, "O_O_bonds": 0}, "structure_from_the_learned_potentials": {"cell_angstrom": [10.5, 10.5, 28.0], "elements": "Si Si O O Si O O Si O Si Si Si O O O O Si Si O O O O Si O O O O O Si O Si O O O O O Si O Si O Si O O O O O O O O O Si O Si Si Si Si O Si O O O O O Si Si O O O O O O Si O O O O O O Hf O O O O O Hf O O Hf O Hf O O Hf O O O Hf Hf O Hf Hf O O Hf O O O O Hf Hf O Hf Hf Hf O O O O Hf O O O O O O O Hf O Hf Hf O O Hf O O O O Hf Hf Hf O Hf O O La Ba O O La O O Ba O", "tags": "100111101110010111010010101001011010100111000111111010001110000100111010112212212112222221111121121222211212222121211112221111112122212121211122111111111", "positions_angstrom": [[6.28, 5.751, 11.946], [10.06, 7.42, 6.229], [2.42, 7.739, 7.367], [4.231, 6.098, 14.594], [8.457, 1.674, 11.531], [0.673, 3.29, 9.519], [5.996, 6.243, 9.118], [6.4, 3.985, 6.775], [5.603, 10.029, 10.54], [1.876, 0.724, 11.954], [6.952, 0.689, 14.011], [7.18, 6.887, 5.922], [9.618, 8.591, 7.28], [3.182, 0.556, 12.861], [2.889, 2.609, 8.291], [0.49, 9.503, 9.666], [0.47, 3.358, 11.151], [7.283, 5.226, 9.373], [6.654, 5.325, 5.832], [9.185, 6.118, 12.84], [2.307, 5.9, 5.571], [6.117, 7.909, 5.192], [4.561, 6.281, 9.895], [0.992, 3.598, 6.765], [4.075, 4.702, 9.827], [8.722, 7.001, 5.363], [1.043, 4.676, 11.799], [6.251, 1.048, 8.339], [8.091, 9.01, 7.645], [6.4, 5.326, 13.459], [3.432, 8.661, 8.217], [2.295, 0.714, 10.399], [9.358, 0.34, 11.388], [0.709, 1.144, 8.212], [4.776, 6.326, 11.537], [4.889, 4.062, 7.344], [8.75, 6.754, 11.428], [2.571, 5.163, 8.046], [4.986, 8.916, 5.817], [0.985, 9.862, 12.224], [1.537, 0.107, 9.114], [7.385, 1.523, 10.382], [0.806, 8.001, 5.324], [0.138, 6.085, 6.989], [6.625, 2.439, 6.194], [5.308, 0.833, 14.12], [8.654, 6.0, 9.927], [7.689, 1.767, 12.976], [6.779, 4.614, 10.863], [7.154, 7.132, 11.704], [5.756, 5.826, 15.025], [2.778, 10.134, 8.21], [10.29, 9.561, 11.132], [1.266, 2.675, 8.1], [3.678, 4.028, 8.411], [6.469, 0.862, 6.714], [3.73, 7.659, 9.544], [3.745, 1.416, 14.176], [3.646, 2.974, 13.914], [7.447, 4.266, 7.974], [7.717, 10.283, 6.658], [4.834, 8.659, 7.423], [3.55, 8.438, 5.13], [6.703, 0.215, 9.656], [1.484, 5.181, 6.82], [7.299, 7.582, 7.408], [9.359, 3.029, 11.454], [7.83, 9.582, 9.142], [0.222, 7.53, 15.531], [5.354, 0.035, 5.789], [6.65, 7.241, 15.31], [2.321, 7.546, 5.752], [5.305, 6.102, 17.147], [0.385, 2.317, 17.162], [3.696, 4.331, 22.819], [6.142, 7.825, 22.866], [2.885, 2.815, 17.114], [6.461, 6.073, 21.054], [7.578, 0.825, 21.334], [10.431, 0.804, 19.166], [3.74, 6.07, 20.858], [7.899, 0.748, 19.086], [2.599, 7.816, 19.201], [8.995, 9.573, 20.858], [7.579, 4.324, 21.34], [8.949, 7.825, 22.815], [3.695, 0.826, 22.81], [2.33, 7.822, 21.336], [6.137, 0.82, 22.859], [1.409, 4.184, 17.135], [8.093, 2.74, 17.302], [10.372, 4.489, 18.462], [9.408, 9.627, 18.671], [8.084, 9.349, 17.074], [8.943, 0.827, 22.811], [7.549, 1.12, 15.422], [1.292, 7.944, 17.106], [10.243, 6.073, 22.443], [2.578, 4.336, 19.193], [2.33, 4.324, 21.34], [4.995, 9.571, 22.438], [6.46, 2.575, 21.052], [1.215, 9.574, 21.056], [6.622, 4.262, 17.632], [1.12, 2.137, 12.116], [6.14, 4.32, 22.87], [2.328, 6.095, 17.218], [8.989, 2.578, 20.858], [4.992, 6.072, 22.446], [2.327, 0.825, 21.339], [3.74, 2.581, 20.86], [9.154, 6.081, 18.826], [7.581, 7.823, 21.34], [3.945, 2.766, 18.784], [1.211, 6.072, 21.049], [2.806, 0.869, 15.378], [5.109, 4.423, 19.002], [5.575, 9.792, 17.554], [9.474, 2.529, 18.724], [8.947, 4.331, 22.816], [3.743, 9.571, 20.854], [1.21, 2.574, 21.049], [2.978, 0.814, 18.937], [7.852, 7.825, 19.212], [2.814, 9.319, 17.094], [5.137, 7.734, 18.975], [1.804, 0.818, 17.107], [7.336, 9.69, 13.593], [10.242, 9.572, 22.445], [3.852, 6.09, 18.667], [0.892, 7.821, 22.866], [0.886, 0.825, 22.868], [4.992, 2.573, 22.445], [7.906, 4.364, 19.288], [0.89, 4.321, 22.866], [0.873, 4.428, 15.279], [3.699, 7.824, 22.808], [3.942, 9.366, 18.736], [10.241, 2.574, 22.443], [6.608, 7.782, 17.513], [0.345, 9.86, 17.122], [6.949, 0.803, 17.289], [6.466, 9.572, 21.046], [8.989, 6.075, 20.858], [2.467, 4.859, 13.681], [4.976, 8.919, 12.549], [7.928, 6.049, 17.293], [6.418, 4.433, 15.645], [8.79, 7.999, 14.509], [10.38, 7.71, 18.554], [9.557, 8.173, 11.399], [8.792, 3.864, 14.441], [5.593, 2.252, 17.735]]}, "structure_after_r2SCAN": {"cell_angstrom": [10.5, 10.5, 28.0], "elements": "Si Si O O Si O O Si O Si Si Si O O O O Si Si O O O O Si O O O O O Si O Si O O O O O Si O Si O Si O O O O O O O O O Si O Si Si Si Si O Si O O O O O Si Si O O O O O O Si O O O O O O Hf O O O O O Hf O O Hf O Hf O O Hf O O O Hf Hf O Hf Hf O O Hf O O O O Hf Hf O Hf Hf Hf O O O O Hf O O O O O O O Hf O Hf Hf O O Hf O O O O Hf Hf Hf O Hf O O La Ba O O La O O Ba O", "tags": "100111101110010111010010101001011010100111000111111010001110000100111010112212212112222221111121121222211212222121211112221111112122212121211122111111111", "positions_angstrom": [[6.367, 5.686, 11.957], [10.06, 7.42, 6.229], [2.42, 7.739, 7.367], [4.545, 6.213, 14.457], [8.564, 1.71, 11.464], [0.721, 3.295, 9.531], [6.02, 6.233, 9.112], [6.4, 3.985, 6.775], [5.723, 10.127, 10.627], [1.984, 0.716, 11.937], [7.124, 0.636, 13.882], [7.18, 6.887, 5.922], [9.618, 8.591, 7.28], [3.339, 0.552, 12.761], [2.889, 2.609, 8.291], [0.534, 9.481, 9.658], [0.597, 3.356, 11.168], [7.312, 5.227, 9.357], [6.654, 5.325, 5.832], [9.314, 6.114, 12.729], [2.307, 5.9, 5.571], [6.117, 7.909, 5.192], [4.599, 6.271, 9.903], [0.992, 3.598, 6.765], [4.086, 4.7, 9.822], [8.722, 7.001, 5.363], [1.192, 4.666, 11.807], [6.251, 1.048, 8.339], [8.091, 9.01, 7.645], [6.579, 5.215, 13.44], [3.432, 8.661, 8.217], [2.313, 0.731, 10.365], [9.473, 0.378, 11.382], [0.709, 1.144, 8.212], [4.849, 6.267, 11.544], [4.889, 4.062, 7.344], [8.8, 6.77, 11.358], [2.571, 5.163, 8.046], [4.986, 8.916, 5.817], [1.076, 9.854, 12.214], [1.545, 0.111, 9.104], [7.572, 1.573, 10.247], [0.806, 8.001, 5.324], [0.138, 6.085, 6.989], [6.625, 2.439, 6.194], [5.493, 0.756, 14.049], [8.69, 6.03, 9.86], [7.759, 1.786, 12.876], [6.849, 4.581, 10.826], [7.207, 7.086, 11.672], [6.012, 5.851, 15.09], [2.778, 10.134, 8.21], [10.364, 9.576, 11.129], [1.266, 2.675, 8.1], [3.678, 4.028, 8.411], [6.469, 0.862, 6.714], [3.762, 7.65, 9.544], [3.941, 1.355, 14.095], [3.858, 2.923, 13.888], [7.447, 4.266, 7.974], [7.717, 10.283, 6.658], [4.834, 8.659, 7.423], [3.55, 8.438, 5.13], [6.776, 0.259, 9.66], [1.484, 5.181, 6.82], [7.299, 7.582, 7.408], [9.48, 3.06, 11.47], [7.857, 9.587, 9.136], [0.744, 7.434, 15.171], [5.354, 0.035, 5.789], [7.176, 7.125, 15.197], [2.321, 7.546, 5.752], [5.553, 6.3, 16.779], [0.881, 2.15, 17.004], [4.352, 4.13, 22.671], [6.798, 7.624, 22.718], [3.39, 2.593, 17.012], [7.117, 5.872, 20.906], [8.234, 0.624, 21.186], [11.108, 0.568, 18.928], [4.396, 5.869, 20.71], [8.56, 0.549, 18.928], [3.178, 7.619, 19.074], [9.651, 9.372, 20.709], [8.235, 4.124, 21.192], [9.605, 7.625, 22.667], [4.351, 0.625, 22.661], [2.986, 7.622, 21.188], [6.792, 0.62, 22.711], [1.912, 3.986, 16.968], [8.675, 2.477, 17.118], [10.915, 4.295, 18.315], [9.984, 9.379, 18.493], [8.614, 9.172, 16.899], [9.599, 0.626, 22.663], [7.813, 0.992, 15.275], [1.793, 7.742, 16.766], [10.899, 5.872, 22.295], [3.169, 4.172, 19.059], [2.986, 4.124, 21.192], [5.651, 9.37, 22.29], [7.116, 2.374, 20.904], [1.871, 9.373, 20.908], [7.245, 3.906, 17.474], [1.225, 2.125, 12.127], [6.796, 4.119, 22.722], [2.777, 5.907, 17.06], [9.645, 2.378, 20.71], [5.648, 5.871, 22.298], [2.982, 0.624, 21.19], [4.396, 2.38, 20.712], [9.676, 5.869, 18.669], [8.237, 7.622, 21.192], [4.491, 2.589, 18.624], [1.867, 5.872, 20.901], [3.052, 0.708, 15.274], [5.658, 4.307, 18.636], [6.108, 9.589, 17.424], [10.049, 2.306, 18.571], [9.603, 4.13, 22.668], [4.399, 9.37, 20.706], [1.866, 2.373, 20.901], [3.545, 0.616, 18.854], [8.478, 7.67, 19.056], [3.301, 9.143, 16.98], [5.719, 7.528, 18.877], [2.224, 0.606, 17.092], [7.53, 9.652, 13.44], [10.898, 9.372, 22.297], [4.351, 5.946, 18.465], [1.548, 7.62, 22.718], [1.542, 0.624, 22.719], [5.648, 2.373, 22.297], [8.511, 4.092, 19.147], [1.546, 4.12, 22.718], [1.275, 4.309, 15.172], [4.355, 7.623, 22.66], [4.478, 9.164, 18.588], [10.897, 2.373, 22.295], [7.115, 7.625, 17.376], [0.806, 9.624, 16.903], [7.502, 0.552, 17.16], [7.122, 9.371, 20.898], [9.645, 5.874, 20.709], [2.808, 4.886, 13.55], [5.144, 8.848, 12.605], [8.313, 5.803, 17.238], [6.669, 4.386, 15.651], [9.179, 8.072, 14.334], [10.922, 7.438, 18.239], [9.58, 8.214, 11.404], [9.078, 3.938, 14.215], [6.182, 1.983, 17.718]]}, "run_times": ["melt and quench of 2 cells with the learned potential PET-MAD, 64 runs (153 atoms): 1,863 to 4,908 s each on 4 vCPUs (AMD EPYC, Intel Xeon).", "r²SCAN relaxation, 128 runs (153 atoms): 119 to 816 s each on 16 vCPUs (AMD EPYC, Intel Xeon).", "HSE06 single point, 4 runs (153 atoms): 329 to 444 s each on 16 vCPUs (AMD EPYC)."]}